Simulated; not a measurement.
{"formula": "K7CaLu2B15O30", "space_group": "R32", "property": "spin–orbit splittings at the band edges", "method": {"name": "r²SCAN with spin–orbit coupling", "program": "dft", "known_error": "In our tests on 11 semiconductors with no atom heavier than tellurium, r²SCAN's split-off energies were typically 5% under the measured ones (in Carrier and Wei, arXiv:cond-mat/0403409), while its gaps are usually too narrow, and its spin splittings have had only one test against measurement (Sakano et al., arXiv:1205.3005)."}, "notes": ["The bands, and so the gap, were made self-consistent with spin–orbit coupling, with no atom moved.", "r²SCAN puts lutetium's filled 4f level too high, so it may form the valence top here or mix into it, where a real crystal's doesn't.", "Coordinates of k are in the reciprocal axes of the conventional cell.", "The remaining notes are on the crystal's structure and ground state.", "The gap in r²SCAN is typically 20 to 30% too narrow, by our tests."], "structure": {"cell": {"a": 13.16, "c": 14.889}, "sites": [["K", "3a", 0, 0, 0], ["K", "9d", 0.4896, 0, 0], ["K", "9e", 0.4627, 0, 0.5], ["Ca", "3b", 0, 0, 0.5], ["Lu", "6c", 0, 0, 0.2796], ["B", "9d", 0.7493, 0, 0], ["B", "18f", 0.0806, 0.5541, 0.2754], ["B", "18f", 0.0958, 0.8699, 0.1384], ["O", "18f", 0.0026, 0.8164, 0.08], ["O", "18f", 0.0074, 0.484, 0.2055], ["O", "18f", 0.0343, 0.5964, 0.3386], ["O", "18f", 0.0522, 0.142, 0.6139], ["O", "18f", 0.0582, 0.1602, 0.2041]], "relaxed_in": "r²SCAN", "starting_structure": "a measured one from the Crystallography Open Database"}, "values": {"r²SCAN_gap_without_the_coupling_eV": 4.94, "r²SCAN_gap_with_the_coupling_eV": 4.74, "valence_top_at": "near k = (0, 0, 0.13)", "conduction_bottom_at": "Γ", "valence_spin_splitting_meV": 15, "valence_spin_splitting_coefficient_α_eV_Å": 0.14, "conduction_spin_splitting_meV": 0, "conduction_spin_splitting_coefficient_α_eV_Å": "under 0.05"}, "ground_state": {"method": "r²SCAN", "program": "dft", "energy_above_hull_meV_per_atom": 0, "magnetic_order": "none"}, "notes_on_the_results": {"notes": ["Without the coupling, neither edge is a threefold level that lies clear of the other bands, so no split-off energy is given.", "Spins at the valence edge: the band's two branches lie 15 meV apart. The edge lies 0.053 Å⁻¹ from Γ, where time reversal makes them meet, and 4.6 meV higher than the band there. Near Γ they part by 2αk, with a linear coefficient α of 0.14 eV Å along [0 0 1] and next to nothing across it. The spins keep mostly to one axis, along [0 0 1]. Their component along it makes up 100% of their squared length, with each direction of k weighted by its splitting squared. Rashba's pattern makes up 0% of the spins' squared length, with the same weights.", "Spins at the conduction edge: the band's two branches lie within 1 meV of each other. Near Γ they have no splitting that is linear in k, or one with a coefficient under 0.05 eV Å."]}, "run_times": {"this_property": ["r²SCAN+SOC single point with band energies (55 atoms, 3×3×3 k-mesh, with a search for the band edges over many further k-points): 3.3 min on 16 vCPUs (AMD EPYC)."]}}